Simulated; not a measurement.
{"formula": "Li4Ba2SrP4", "space_group": "Immm", "property": "electric field gradients and quadrupole couplings", "method": {"name": "r²SCAN", "program": "dft", "known_error": "In our tests on 74 crystals, 83 quadrupole couplings of various elements lay typically 10% from the measured ones, and within 25% four times in five, though small ones can be far off."}, "notes": ["The gradients are for atoms at rest. Vzz is the tensor's principal value of largest size. A coupling is the size of eQVzz/h, for the isotope's tabulated quadrupole moment Q (Stone, IAEA, INDC(NDS)-0833, 2021). A site's number counts its element's sites in the structure's order."], "structure": {"cell": {"a": 4.605, "b": 6.803, "c": 15.103}, "sites": [["Li", "8l", 0, 0.1956, 0.1741], ["Ba", "4i", 0, 0, 0.3669], ["Sr", "2b", 0, 0.5, 0.5], ["P", "4g", 0, 0.3327, 0], ["P", "4j", 0.5, 0, 0.2075]], "relaxed_in": "r²SCAN", "starting_structure": "a calculated one from the Open Quantum Materials Database"}, "values": {"sites": {"Li": {"Vzz_1e21_V_per_m2": 0.081, "asymmetry": 0.4, "Vzz_axis": "at 37° to its shortest bond (to Li)", "isotope": "7Li", "quadrupole_coupling_size_MHz": 0.079, "highest_NQR_line_MHz": 0.04}, "Ba": {"Vzz_1e21_V_per_m2": 4.66, "asymmetry": 0.67, "isotope": "137Ba", "quadrupole_coupling_size_MHz": 26.6, "highest_NQR_line_MHz": 14.2}, "Sr": {"Vzz_1e21_V_per_m2": -5.97, "asymmetry": 0.75, "isotope": "87Sr", "quadrupole_coupling_size_MHz": 44.0, "highest_NQR_line_MHz": 7.0}, "P1": {"Vzz_1e21_V_per_m2": 11.7, "asymmetry": 0.14}, "P2": {"Vzz_1e21_V_per_m2": -1.37, "asymmetry": 0.08}}}, "ground_state": {"method": "r²SCAN", "program": "dft", "energy_above_hull_meV_per_atom": 6, "magnetic_order": "none"}, "notes_on_the_results": {"notes": ["The remaining notes are on the crystal's structure and ground state.", "At its size, the gap in r²SCAN is typically 20 to 40% too narrow, by our tests, and can be under half the real one."]}, "run_times": {"this_property": ["r²SCAN single point with electric field gradients (11 atoms, 200 k-points): 18 s on 4 vCPUs (Intel Xeon)."]}}